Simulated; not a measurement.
{"formula": "K3Zn2MnF9", "space_group": "P4/mmm", "property": "refractive index and optical absorption", "method": {"name": "r²SCAN+U by independent particles, moved to HSE06's gap, without excitons, local fields, phonons or spin–orbit coupling", "program": "dft", "known_error": "We have no test on magnets, and in our tests on 54 other crystals with direct gaps over 1.2 eV, it missed the refractive index measured below the gap by 3% on average."}, "notes": ["In a magnet one shift for all transitions is crude, and those within an ion's own shell, which colour many such crystals, are missing.", "The onsets share the error of HSE06's gap. We have no test on such salts of divalent manganese, and in our tests on ten ionic halides without moments, to which it gave 4 to 6 eV, HSE06 was 1.1 to 2.6 eV narrower than the measured band gap.", "The remaining notes are on the crystal's structure and ground state.", "In our tests on five chlorides and bromides, the gap in r²SCAN with a U was up to 1.5 eV too narrow. We have tested no fluoride, whose gap may be several eV too narrow.", "r²SCAN+U can choose the wrong magnetic order, or give one to a crystal that really has none."], "values": {"refractive_index_at_long_wavelengths": 1.48, "electronic_permittivity": 2.2, "refractive_index_at_589_nm": 1.49, "birefringence_at_long_wavelengths": 0.001, "birefringence_at_589_nm": 0.001, "abbe_number": 79, "onset_of_direct_absorption_at_1_per_μm_eV": 6.24, "onset_above_band_gap_eV": 1.94, "onset_of_direct_absorption_at_10_per_μm_eV": 7.9, "direct_absorption_at_589_nm_per_μm": 0, "efficiency_of_an_ideal_solar_cell_0.5_μm_thick_by_direct_absorption_percent": 0.0}, "structure": {"cell": {"a": 4.103, "c": 12.265}, "sites": [["K", "1a", 0, 0, 0], ["K", "2g", 0, 0, 0.3257], ["Zn", "2h", 0.5, 0.5, 0.1633], ["Mn", "1d", 0.5, 0.5, 0.5], ["F", "1c", 0.5, 0.5, 0], ["F", "2e", 0, 0.5, 0.5], ["F", "2h", 0.5, 0.5, 0.3258], ["F", "4i", 0, 0.5, 0.1633]], "relaxed_in": "r²SCAN+U (U = 1.7 eV on Mn)", "starting_structure": "a calculated one, made by putting other elements into a structure from the Materials Project or the Crystallography Open Database and relaxing it with the learned potential PET-OMat"}, "ground_state": {"method": "r²SCAN+U", "program": "dft", "energy_above_hull_meV_per_atom": 3, "magnetic_order": "antiferromagnetic"}, "notes_on_the_results": {"notes": ["Every transition is moved up by 1.14 eV, which makes the least direct gap 4.42 eV, as in HSE06. The band gap in HSE06 is 4.30 eV, and without phonons nothing is absorbed between the two.", "The transition across r²SCAN+U's least direct gap is forbidden or nearly so: its Kane energy 2|p|²/m is under 0.01 eV. No transition at that point up to 3.0 eV higher has a mean Kane energy of 1 eV.", "Direct absorption that is under 1 per μm, but can still matter in a thick piece, begins at the least direct gap of 4.42 eV.", "Some polarisation reaches 1 per μm at 4.94 eV, and at 6.74 eV all of them do, a spread of 1.80 eV. By axis, it is first reached at 6.74 eV across c and 4.94 eV along c. In between, the strongest absorption falls back to 1.1 per μm, at 5.60 eV.", "Up to 11 eV, the mean ε₂, smoothed by 0.1 eV, has peaks of 0.96 at 8.2 eV and 1.4 at 10.5 eV."]}, "run_times": {"this_property": ["HSE06 single point with band energies (30 atoms, 25 k-points, bands at 4 k-points, spin-polarised): 32 s on 16 vCPUs (AMD EPYC).", "r²SCAN+U single point with independent-particle optics (30 atoms, 100 k-points, 50-point k-mesh for the optics, 228 bands, k·p interpolation between the k-points, spin-polarised): 78 s on 16 vCPUs (Intel Xeon).", "r²SCAN+U single point with independent-particle optics (30 atoms, 100 k-points, 1 k-point for the optics, 57 empty bands, spin-polarised): 27 s on 16 vCPUs (AMD EPYC).", "Together these used 37 vCPU-minutes."]}}